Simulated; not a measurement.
{"material": "amorphous Ga₁₄Sb₆Te₄₆.₄Se₃₃.₆", "family": "chalcogenide glasses", "design": {"Ge": 0, "As": 0, "Sb": 6, "Si": 0, "Ga": 14, "chalcogens": {"Te": 58, "Se": 42}}, "nominal_atomic_percent": {"Ga": 14, "Sb": 6, "Te": 46.4, "Se": 33.6}, "method": "One small cell of this glass, which a learned potential quenched from the melt. r²SCAN-D3 in the DFT code relaxed the atoms without spin, in a cell whose volume the potential had set, and HSE06 was run on the result. A gap lies between a cell's highest filled and lowest empty levels at Γ. The gap without tail states leaves about four orbitals per hundred atoms out of each band. The formation energy is from the elements' crystals, with no correction. The quench is many orders of magnitude faster than any real melt's, and the glass has no hydrogen or pores, so a deposited film may be denser or lighter. This composition may crystallise or unmix when it is really melted. In tests r²SCAN-D3 lowered the potential's resting cells by 20 to 75 meV/atom, so the potential's structures are approximate. No glass with Sb and without Ge was compared with measurements. In such selenides this potential has given Sb four Se at 2.72 Å, where measured Ge–Ga–Sb–Se glasses have three at 2.58 Å, so this network may be its artefact.", "check_against_measurements": "None of these values has been checked against measurements.", "atoms_in_the_cell": {"Ga": 12, "Sb": 4, "Se": 27, "Te": 38}, "shows_crystalline_order": false, "formation_energy_ev_per_atom": -0.165, "r2scan_gap_ev": 0.39, "r2scan_gap_without_tail_states_ev": 0.898, "hse06_gap_ev": 0.637, "hse06_gap_without_tail_states_ev": 1.235, "relaxation": {"converged": true, "steps": 22, "energy_change_ev": -4.667, "largest_force_left_ev_per_angstrom": 0.054}, "structure_from_the_learned_potential": {"cubic_cell_side_angstrom": 13.78, "positions_angstrom": {"Ga": [[8.615, 0.259, 8.662], [2.147, 10.652, 5.706], [5.369, 13.125, 7.362], [5.762, 10.212, 5.02], [13.701, 6.116, 12.183], [0.958, 9.23, 11.188], [1.7, 0.352, 6.616], [11.345, 3.741, 10.865], [0.835, 2.522, 11.439], [13.727, 11.479, 8.453], [6.589, 11.758, 10.59], [4.525, 8.867, 10.144]], "Sb": [[3.663, 4.41, 13.127], [6.036, 1.575, 13.007], [11.91, 13.65, 11.473], [4.077, 8.179, 0.388]], "Se": [[1.021, 9.557, 7.482], [12.847, 10.566, 10.518], [4.639, 7.135, 11.854], [7.447, 4.442, 5.623], [5.074, 13.355, 9.706], [0.968, 7.006, 10.192], [11.82, 12.392, 0.033], [3.958, 7.737, 8.072], [1.396, 13.346, 8.816], [5.912, 11.602, 3.074], [0.188, 2.191, 6.062], [7.649, 13.133, 6.643], [11.275, 6.714, 2.221], [6.342, 4.145, 12.934], [1.269, 5.865, 6.37], [0.527, 0.339, 12.325], [11.344, 5.799, 12.083], [3.548, 5.913, 1.509], [10.271, 8.973, 13.436], [0.734, 4.118, 13.301], [2.949, 10.534, 10.803], [4.341, 10.942, 6.811], [1.102, 12.585, 4.908], [6.718, 9.621, 9.601], [13.308, 3.237, 9.594], [10.665, 1.994, 12.377], [8.867, 12.51, 10.458]], "Te": [[10.603, 3.023, 3.894], [2.574, 4.175, 8.51], [11.137, 5.524, 6.035], [9.467, 11.386, 13.715], [12.449, 6.786, 8.176], [2.358, 9.028, 3.61], [11.103, 0.913, 7.989], [8.82, 10.918, 3.28], [13.047, 6.478, 4.189], [0.593, 8.259, 13.603], [12.122, 9.327, 5.425], [1.243, 2.703, 3.806], [7.305, 2.405, 9.437], [6.785, 7.95, 1.386], [3.376, 11.781, 13.637], [8.275, 6.553, 9.271], [3.754, 1.982, 0.859], [5.025, 5.49, 8.53], [0.763, 10.669, 2.01], [6.753, 1.318, 3.374], [5.314, 7.674, 4.51], [8.266, 10.143, 5.948], [10.451, 8.278, 9.304], [11.32, 0.406, 3.313], [6.378, 4.048, 3.381], [13.664, 0.828, 1.975], [6.121, 11.683, 13.205], [3.005, 4.891, 4.826], [11.752, 10.503, 3.019], [10.841, 4.329, 1.468], [9.506, 4.008, 8.762], [11.604, 12.116, 7.004], [3.649, 12.714, 2.525], [3.367, 2.456, 10.571], [7.909, 7.088, 5.45], [4.128, 1.218, 6.102], [8.091, 7.843, 12.75], [8.184, 1.089, 1.044]]}}, "structure_relaxed_by_dft": {"cubic_cell_side_angstrom": 13.78, "positions_angstrom": {"Ga": [[8.783, 0.143, 8.272], [2.136, 10.512, 5.866], [5.394, 13.098, 7.122], [5.764, 10.21, 5.138], [0.027, 6.157, 12.515], [0.787, 9.128, 11.408], [1.698, 0.459, 6.721], [11.025, 3.947, 10.984], [0.534, 2.671, 11.77], [0.103, 11.485, 8.603], [6.771, 11.944, 10.659], [4.587, 8.818, 10.423]], "Sb": [[3.926, 4.25, 13.032], [6.502, 1.469, 12.738], [11.235, 0.194, 11.256], [4.298, 7.709, 0.864]], "Se": [[0.954, 9.489, 7.599], [12.794, 10.614, 10.564], [4.843, 7.083, 12.133], [8.859, 3.325, 4.979], [5.433, 13.7, 9.488], [1.056, 6.898, 10.483], [11.206, 12.616, 13.518], [4.192, 7.704, 8.302], [1.496, 13.399, 8.929], [5.557, 11.641, 3.213], [0.229, 2.33, 6.227], [7.67, 13.065, 6.308], [10.505, 6.605, 2.513], [6.55, 4.04, 12.832], [1.611, 6.618, 5.952], [0.01, 0.475, 12.763], [11.312, 5.962, 12.316], [3.784, 5.289, 1.773], [10.071, 9.077, 13.206], [0.771, 4.165, 13.598], [2.767, 10.401, 10.675], [4.343, 10.881, 6.96], [0.954, 12.51, 5.053], [6.649, 9.815, 9.61], [12.952, 3.101, 9.887], [10.017, 2.211, 12.34], [9.129, 12.406, 10.158]], "Te": [[10.968, 3.042, 3.526], [2.371, 4.171, 8.424], [11.132, 5.406, 6.504], [9.064, 11.357, 0.12], [12.452, 6.725, 8.545], [2.306, 8.837, 3.823], [11.122, 0.877, 7.372], [8.763, 10.898, 3.215], [12.584, 6.312, 4.133], [0.354, 8.369, 0.094], [12.299, 9.096, 5.008], [1.238, 3.111, 4.058], [7.119, 2.0, 9.156], [7.084, 7.53, 1.549], [3.191, 12.573, 12.384], [8.289, 6.964, 9.367], [3.897, 1.453, 0.165], [4.949, 5.335, 8.499], [1.964, 10.776, 1.827], [6.256, 1.24, 3.197], [5.618, 7.645, 4.591], [8.317, 10.242, 6.058], [10.659, 8.626, 9.551], [11.721, 0.254, 3.029], [6.88, 3.907, 3.47], [0.161, 0.873, 1.624], [5.695, 11.733, 13.056], [3.146, 4.813, 5.301], [11.548, 10.374, 2.797], [10.768, 4.632, 0.918], [9.303, 4.372, 8.949], [12.154, 12.175, 6.667], [3.166, 12.843, 3.263], [2.977, 2.516, 10.57], [8.117, 7.327, 5.775], [4.092, 1.172, 5.903], [7.765, 8.069, 12.664], [8.132, 0.822, 1.241]]}}, "run_times": ["a learned potential's quench at 0.5 K/ps in LAMMPS, 4 melts to a run, 4 runs (399 to 401 atoms): 6,125 to 7,529 s each on 4 vCPUs (AMD EPYC).", "a learned potential's quench of 6 small cells in LAMMPS (80 atoms): 233 s on 4 vCPUs (Intel Xeon).", "r²SCAN-D3 relaxation, 6 runs (80 to 81 atoms): 225 to 657 s each on 16 vCPUs (AMD EPYC, Intel Xeon).", "r²SCAN-D3 single point, 6 runs (80 to 81 atoms): 9 to 50 s each on 16 vCPUs (AMD EPYC, Intel Xeon).", "HSE06 single point, 6 runs (80 to 81 atoms): 36 to 103 s each on 16 vCPUs (AMD EPYC, Intel Xeon)."]}